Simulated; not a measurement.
{"formula": "La2ZnSb", "space_group": "Amm2", "property": "electric field gradients and quadrupole couplings", "method": {"name": "r²SCAN+rVV10", "program": "dft", "known_error": "In our tests on 74 crystals, none a known magnet or with a U, 83 quadrupole couplings lay typically 10% from the measured ones, but small ones can be far off, and in four salts with nearly degenerate d orbitals Fe's Mössbauer splittings were mostly 1.6 to 3 times too large."}, "notes": ["The gradients are for atoms at rest. Vzz is the tensor's principal value of largest size. A coupling is the size of eQVzz/h, for the isotope's tabulated quadrupole moment Q (Stone, IAEA, INDC(NDS)-0833, 2021). A site's number counts its element's sites in the structure's order.", "Spin–orbit coupling is left out, which can move the gradients at and beside Sb. In our tests it moved some heavy elements' by next to nothing, and Bi's in Bi₂Se₃ by over half.", "The gradients are those of the magnetic state, whose order, uneven filling of the orbitals or slight distortion can give a site a gradient or an asymmetry that the structure's symmetry forbids. Where it makes a site's atoms differ, the largest is given. An NQR line leaves out the hyperfine field of that order, which would split it.", "The remaining notes are on the crystal's structure and ground state.", "r²SCAN+rVV10 can give a metal moments that are too large, or that the real one lacks, and can choose the wrong order."], "caution": "Some of these results are doubtful; see the notes after them.", "structure": {"cell": {"a": 4.35, "b": 4.566, "c": 11.868}, "sites": [["La", "2a", 0, 0, 0], ["La", "2b", 0.5, 0, 0.2908], ["Zn", "2a", 0, 0, 0.7306], ["Sb", "2b", 0.5, 0, 0.5771]], "relaxed_in": "r²SCAN+rVV10", "starting_structure": "a calculated one from the Alexandria database"}, "values": {"sites": {"La1": {"Vzz_1e21_V_per_m2": 0.27, "asymmetry": 1.0, "isotope": "139La", "quadrupole_coupling_size_MHz": 1.35, "highest_NQR_line_MHz": 0.258}, "La2": {"Vzz_1e21_V_per_m2": -4.01, "asymmetry": 0.44, "isotope": "139La", "quadrupole_coupling_size_MHz": 20.0, "highest_NQR_line_MHz": 4.19}, "Zn": {"Vzz_1e21_V_per_m2": 2.61, "asymmetry": 0.44, "isotope": "67Zn", "quadrupole_coupling_size_MHz": 7.7, "highest_NQR_line_MHz": 2.23}, "Sb": {"Vzz_1e21_V_per_m2": -8.08, "asymmetry": 0.2, "Vzz_axis": "along b", "isotope": "121Sb", "quadrupole_coupling_size_MHz": 106, "highest_NQR_line_MHz": 31.6}}}, "ground_state": {"method": "r²SCAN+rVV10", "program": "dft", "energy_above_hull_meV_per_atom": 80, "magnetic_order": "antiferromagnetic"}, "notes_on_the_results": {"notes": ["By Löwdin's projections, Sb's p orbital along the axis of Vzz holds 1.31 electrons, and the two across it 1.32 each on average. These counts move charge from anions to cations, so they compare only between sites with like neighbours, and to about 0.03 electron. In our tests an imbalance of under 0.2 electron followed the gradient poorly.", "At La1, La2 and Zn, a coarser mesh of k-points may change the gradient by up to a quarter, or by 0.04 × 10²¹ V/m² where it is small.", "Where the asymmetry is near 1, Vzz's sign and axis say little."]}, "run_times": {"this_property": ["r²SCAN+rVV10 single point with electric field gradients, 2 runs (8 atoms, spin-polarised): 61 s (792 k-points) and 2.5 min (1,680 k-points) on 16 vCPUs.", "r²SCAN+rVV10 single point (8 atoms, 880 k-points, spin-polarised): 84 s on 16 vCPUs (Intel Xeon).", "Together these used 78 vCPU-minutes."]}}